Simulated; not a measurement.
{"formula": "Pb2AuI7", "space_group": "P-1", "property": "refractive index and optical absorption", "method": {"name": "r²SCAN+rVV10 by independent particles, moved to HSE06's gap, without excitons, local fields, phonons or spin–orbit coupling", "program": "dft", "known_error": "In our tests on 54 crystals with direct gaps over 1.2 eV, it missed the refractive index measured below the gap by 3% on average, while Abbe numbers were about a quarter too high, and absorption near the edge was often only half the measured."}, "notes": ["If p, d or f levels of Pb, Au and I form a band edge, spin–orbit coupling mixes them, which can brighten a weak or forbidden transition, though not one that parity forbids, and can shrink the spread between polarisations.", "The onsets share the error of HSE06's gap. In our tests on 150 semiconductors to which it gave 1 to 4 eV, HSE06 missed the measured gap by 0.3 eV on average, and was up to about 1 eV too narrow in ionic ones.", "In our tests on five halides of Tl or Pb, HSE06's gap with the coupling was 0.4 to 1.0 eV narrower than the measured one.", "Coordinates of k are in the reciprocal axes of the conventional cell.", "The remaining notes are on the crystal's structure and ground state.", "With spin–orbit coupling a gap in r²SCAN+rVV10 is usually too narrow, so it needn't be nearer the real one than the gap without."], "caution": "Some of these results are doubtful; see the notes after them.", "structure": {"cell": {"a": 4.53, "b": 7.454, "c": 12.251, "alpha": 76.01, "beta": 84.22, "gamma": 73.19}, "sites": [["Pb", "2i", 0.3413, 0.2267, 0.6415], ["Au", "1a", 0, 0, 0], ["I", "1b", 0, 0, 0.5], ["I", "2i", 0.0197, 0.8997, 0.8045], ["I", "2i", 0.2367, 0.2904, 0.9049], ["I", "2i", 0.3007, 0.4634, 0.3629]], "relaxed_in": "r²SCAN+rVV10", "starting_structure": "a calculated one from the Open Quantum Materials Database"}, "values": {"refractive_index_at_long_wavelengths": 2.81, "electronic_permittivity": 7.87, "refractive_index_at_589_nm": 2.92, "refractive_index_at_589_nm_by_polarisation": {"at 39° from c": 2.44, "at 45° from b": 2.7, "at 48° from b": 3.54}, "birefringence_at_long_wavelengths": 0.832, "birefringence_at_589_nm": 1.099, "abbe_number": null, "onset_of_direct_absorption_at_1_per_μm_eV": 1.53, "onset_above_band_gap_eV": 0.11, "onset_of_direct_absorption_at_10_per_μm_eV": 1.58, "direct_absorption_at_589_nm_per_μm": 16, "efficiency_of_an_ideal_solar_cell_0.5_μm_thick_by_direct_absorption_percent": 28.9}, "ground_state": {"method": "r²SCAN+rVV10", "program": "dft", "energy_above_hull_meV_per_atom": 0, "magnetic_order": "none"}, "notes_on_the_results": {"notes": ["Every transition is moved up by 0.44 eV, which makes the least direct gap 1.52 eV, as in HSE06. The band gap in HSE06 is 1.42 eV, and without phonons nothing is absorbed between the two.", "The transition across r²SCAN+rVV10's least direct gap, at the zone-boundary point k = (0.5, 0, 0), is weak: its Kane energy 2|p|²/m is 0.65 eV, as a mean over polarisations. The first transition at that point whose mean Kane energy is 1 eV or more lies 2.21 eV higher. But absorption is strong just above that gap, so the transition across the least direct gap doesn't describe the edge.", "Some polarisation reaches 1 per μm at 1.53 eV, and at 1.82 eV all of them do, a spread of 0.30 eV. The first polarisation lies along c and the last at 37° from a, 89° apart.", "Up to 9 eV, the mean ε₂, smoothed, has peaks of 6.2 at 1.7 eV and 11 at 4.4 eV.", "Light of 589 nm lies above the direct gap, so the index there is the real part of a complex one, which we haven't tested and which can change fast with the wavelength. The mean index doesn't rise from 656 nm to 486, where it is 2.77 and 2.60, so it has no Abbe number.", "Sunlight (AM1.5G) offers 31.9 mA/cm² above the band gap of 1.42 eV, of which a film 500 nm thick on a mirror, with no reflection at its front, absorbs 27.9 by direct transitions. With only the radiative loss of a perfect absorber with that gap, a film's efficiency would be 28.9%.", "Spin–orbit coupling, which is left out, narrows the least direct gap by 0.08 eV, and may move the onsets by as much.", "The remaining notes are on the crystal's structure and ground state.", "In our tests on compounds of Rh, Ir, Pd, Pt or Au with oxygen or a halogen, so narrow a gap in r²SCAN+rVV10 was typically 45 to 65% narrower than HSE06's, which may itself be too wide."]}, "run_times": {"this_property": ["HSE06 single point with band energies (10 atoms, 40 k-points, bands at 9 k-points): 42 s on 32 vCPUs (AMD EPYC).", "r²SCAN+rVV10 single point with independent-particle optics, 2 runs (10 atoms, 48 k-points): 58 s (1 k-point for the optics, 18 empty bands) and 18 min (65 empty bands) on 4 vCPUs (AMD EPYC).", "Together these used 97 vCPU-minutes."]}}